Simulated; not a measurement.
{"formula": "SmAlO3", "space_group": "Pnma", "property": "the elastic constants, and the bulk, shear and Young's moduli", "method": {"name": "small strains, starting from the crystal as relaxed in PBEsol", "program": "our DFT code", "run_in": "PBEsol", "as_run": ["Our DFT code strained the relaxed crystal, in PBEsol."], "in_general": "The cell is strained slightly along each independent direction, its atoms are relaxed, and the elastic constants are read from the stresses, in the ground state's own method and magnetic order. The moduli are Hill's means for a dense polycrystal at 0 K. They say how a perfect crystal gives at first, and nothing of when it yields or breaks. Our DFT code, VASP or ABINIT gives the forces and stresses, and our own scripts fit the constants to them. Outside our DFT code they also relax the atoms, and they correct VASP's stress for its cutoff.", "caveats": ["Our PAW files hold the 4f electrons of Sm in the core, as those of a trivalent ion, so its 4f moments and levels are left out unless a method treats that shell by name."]}, "notes": ["Our DFT code strained the relaxed crystal, in PBEsol."], "structure": {"cell": {"a": 5.293, "b": 7.458, "c": 5.27}, "sites": [["Sm", "4c", 0.0334, 0.25, 0.4915], ["Al", "4a", 0, 0, 0], ["O", "4c", 0.488, 0.25, 0.571], ["O", "8d", 0.2205, 0.5383, 0.7213]], "relaxed_in": "PBEsol", "starting_structure": "a measured one from the Crystallography Open Database"}, "values": {"bulk_modulus_in_GPa": 193, "shear_modulus_in_GPa": 117, "Young's_modulus_in_GPa": 291}, "notes_on_the_results": {"notes": ["Elastic constants in GPa (atoms relaxed under strains of about 1%, x along a and y in the plane of a and b): C₁₁ = 289, C₁₂ = 107, C₁₃ = 120, C₂₂ = 329, C₂₃ = 149, C₃₃ = 384, C₄₄ = 140, C₅₅ = 99.6, C₆₆ = 144.", "A polycrystal, by Hill's mean: bulk modulus 193 GPa, shear modulus 117 GPa, Young's modulus 291 GPa, Poisson's ratio 0.25."]}, "run_times": {"this_calculation": ["Our DFT code, PBEsol relaxation in a fixed cell for the elastic constants, 7 runs (20 atoms, 96 k-points): from 6 s (4 steps) to 36 s (6 steps) on 16 vCPUs (AMD EPYC), summing to 2.2 min."]}}